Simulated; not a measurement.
{"formula": "LiEu4(CN2)3I3", "space_group": "P6_3/mmc", "property": "surface energy and band edges", "of": {"face": "(0 0 0 1)", "terminations": ["N (out of 3 N), with LiC (out of LiC3) at 0.16 Å, N (out of 3 N) at 0.33 Å and Eu4I3 at 1.86 Å beneath it as cut", "2 N (out of 3 N), with 2 C (out of LiC3) at 0.16 Å, 2 N (out of 3 N) at 0.33 Å and Eu4I3 at 1.86 Å beneath it as cut"]}, "method": {"name": "r²SCAN on a slab", "program": "dft"}, "notes": ["The cut isn't flat, but goes round some atoms.", "The cut breaks 9.1 Eu–N (2.57 to 2.63 Å), 6.1 Eu–I (3.71 Å) and 3.0 Li–I (2.96 Å) bonds per nm², for the two new faces together.", "The slab's two sides differ, so its energy and stress are their means, and any pair of numbers is in the order of the terminations.", "The slab is bare and stoichiometric. A learned potential (PET-OMat) chose its cut.", "The values leave out spin–orbit coupling.", "The remaining notes are on the crystal's structure and ground state.", "r²SCAN can make the volume of a compound of divalent Eu 5% too small.", "r²SCAN puts europium's filled 4f states too high, so the real gap may be much wider than r²SCAN's.", "The ground state's band edges weren't searched for again with spin–orbit coupling, so its gap with that may be too wide. The ground state's two gaps alone don't show whether spin–orbit coupling has inverted the bands.", "With spin–orbit coupling a gap in r²SCAN is usually too narrow, unless the bands are inverted, so it needn't be nearer the real one than the gap without.", "r²SCAN can choose the wrong magnetic order, or give one to a crystal that really has none."], "caution": "Some of these results are doubtful; see the notes after them.", "values": {"mean_surface_energy_J_per_m2": null, "ionisation_energy_eV": null, "electron_affinity_eV": null}, "structure": {"cell": {"a": 10.698, "c": 6.769}, "sites": [["Li", "2a", 0, 0, 0], ["Eu", "2c", "1/3", "2/3", 0.25], ["Eu", "6h", 0.7868, 0.5736, 0.25], ["C", "6g", 0.5, 0, 0], ["N", "12k", 0.4342, 0.8684, 0.5241], ["I", "6h", 0.1309, 0.2618, 0.25]], "relaxed_in": "r²SCAN", "starting_structure": "a measured one from the Crystallography Open Database", "slab": {"atoms": 102, "thickness_A": 20.3, "surface_cell": {"a": 10.7, "b": 10.7, "gamma": 120.0}}}, "ground_state": {"method": "r²SCAN", "program": "dft", "energy_above_hull_meV_per_atom": 0, "magnetic_order": "ferromagnetic"}, "notes_on_the_results": {"notes": ["Those differ slightly, which adds to the error of any difference between the runs, and can by itself fail a check.", "As cut, the slab seems to have an electric field inside, from a polar cut or from charge that passes between its sides, and it wasn't relaxed. Another termination of this face needn't have one. Such a field tilts a slab's levels, and makes its energy depend on its thickness. So its figures are unreliable, and none is given as a value."], "on_the_method": {"known_error": "None applies, since it gives no value."}}, "run_times": {"this_property": ["The learned potential PET-OMat, first guess at the structure, which DFT may not use (34 atoms): 7 s on 4 vCPUs (AMD EPYC).", "The learned potential PET-OMat, screening and relaxations of candidate slabs, 7 runs: from 13 s (at most 96 atoms) to 11 min (at most 200 atoms, 7 faces) on 16 vCPUs, summing to 28 min.", "r²SCAN single point, 20 runs (spin-polarised): from 33 s (34 atoms, 81 k-points) to 14 min (68 atoms, 48 k-points, cell with vacuum) on 16 vCPUs, summing to 1.8 h.", "r²SCAN single point, 9 runs (spin-polarised, cell with vacuum): from 12 min (102 atoms, 25 k-points) to 44 min (170 atoms, 25 k-points) on 32 vCPUs, summing to 3.8 h.", "r²SCAN single point, with its SCF unconverged (102 atoms, 15 k-points, spin-polarised, cell with vacuum): 2.1 h on 16 vCPUs (AMD EPYC).", "r²SCAN single point (102 atoms, 15 k-points, spin-polarised, cell with vacuum): 6.8 h on 32 vCPUs (Intel Xeon).", "r²SCAN relaxation in a fixed cell, 7 runs (spin-polarised, cell with vacuum): from 3.5 min (68 atoms, 12 k-points, 6 steps) to 14 min (102 atoms, 9 k-points, 5 steps) on 16 vCPUs, summing to 64 min.", "r²SCAN relaxation in a fixed cell, 4 runs (spin-polarised, cell with vacuum): from 7.5 min (204 atoms, 4 k-points, 7 steps) to 37 min (170 atoms, 9 k-points, 6 steps) on 32 vCPUs, summing to 75 min.", "r²SCAN single point with band energies, 2 runs (spin-polarised): 28 s (34 atoms, 45 k-points, bands at 1 k-point) and 9.6 min (102 atoms, 48 k-points, bands at 14 k-points, cell with vacuum) on 16 vCPUs (AMD EPYC).", "r²SCAN single point with band energies (34 atoms, 12 k-points, bands at 1 k-point, spin-polarised): 32 s on 4 vCPUs (Intel Xeon).", "r²SCAN single point with band energies, 2 runs (spin-polarised, cell with vacuum): 28 min (204 atoms, 6 k-points, bands at 9 k-points) and 77 min (170 atoms, 25 k-points, bands at 14 k-points) on 32 vCPUs.", "HSE06 single point, 2 runs (spin-polarised): 51 s (34 atoms, 12 k-points) and 10 min (68 atoms, 6 k-points, cell with vacuum) on 16 vCPUs (AMD EPYC).", "HSE06 single point (102 atoms, 4 k-points, spin-polarised, cell with vacuum): 21 min on 32 vCPUs (Intel Xeon).", "HSE06 single point, with its SCF unconverged, 2 runs (102 atoms, 4 k-points, spin-polarised, cell with vacuum): 2.1 to 3.8 h each on 32 vCPUs.", "Together these used 731 vCPU-hours.", "These runs were for 6 cuts of its faces together."]}}